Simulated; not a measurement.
{"formula": "SrMg2Si", "space_group": "P4/nmm", "property": "plasma frequency and Fermi velocity", "method": {"name": "r²SCAN", "program": "The DFT code and BoltzTraP2 26.3.1", "known_error": "In our tests on 28 metals, its plasma frequencies missed the measured ones by 13% in the median and were mostly too high, most of all in the magnets Fe and FeSn, at 1.7 and 2.6 times the measured."}, "notes": ["BoltzTraP2 interpolated the bands from 654 irreducible k-points. The sums over the Fermi surface are at 300 K, without spin–orbit coupling. The plasma frequency is Drude's, unscreened. All electrons are taken to have one mean free path λ, which isn't calculated. Correlations that make electrons heavier are left out."], "structure": {"origin_choice": 2, "cell": {"a": 4.447, "c": 10.523}, "sites": [["Sr", "2c", 0.25, 0.25, 0.2513], ["Mg", "2a", 0.75, 0.25, 0], ["Mg", "2c", 0.25, 0.25, 0.5741], ["Si", "2c", 0.25, 0.25, 0.8437]], "relaxed_in": "r²SCAN", "starting_structure": "a calculated one from the Alexandria database"}, "values": {"plasma_frequency_eV": 2.97, "rms_fermi_velocity_1e5_m_per_s": 7.79, "resistivity_times_mean_free_path_1e-16_ohm_m2": 44.0, "lowest_plasma_frequency_eV": 0.84, "highest_plasma_frequency_eV": 3.59, "resistivity_times_mean_free_path_along_best_axis_1e-16_ohm_m2": 30.1, "resistivity_times_mean_free_path_along_worst_axis_1e-16_ohm_m2": 562}, "ground_state": {"method": "r²SCAN", "program": "dft", "energy_above_hull_meV_per_atom": 72, "magnetic_order": "none"}, "notes_on_the_results": {"notes": ["The plasma frequency is 3.59 eV in the ab plane and 0.84 along c, with a root mean square of 2.97. On their own k-mesh, these sums have 0.14 states per eV and atom at the Fermi level.", "The resistivity times λ is 30.1 × 10⁻¹⁶ Ω m² in the ab plane and 562 along c, with a harmonic mean of 44.0."]}, "run_times": {"this_property": ["r²SCAN single point with band energies, 2 runs (8 atoms, 256 k-points): 12 s (bands at 50 k-points) and 14 s (bands at 105 k-points) on 4 vCPUs (AMD EPYC).", "r²SCAN single point with band energies, 5 runs (8 atoms, 256 k-points): from 8 s (bands at 320 k-points) to 13 s (bands at 654 k-points) on 16 vCPUs (AMD EPYC), summing to 50 s.", "BoltzTraP2, band interpolation and Boltzmann transport, 4 runs (8 atoms, 5 bands): from 3 s (50 irreducible k-points) to 5 s (654 irreducible k-points) on 4 vCPUs (Intel Xeon), summing to 14 s.", "Together these used 16 vCPU-minutes."]}}